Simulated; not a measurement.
{"formula": "C15H10Cl2O", "space_group": "P-1", "property": "point defect", "of": {"defect": "O vacancy"}, "method": {"name": "r²SCAN+rVV10 supercell at one k-point, searched from several starting structures in PBEsol, corrected for its size, and set against HSE06's band edges", "program": "VASP 6.6.1, with our DFT code for the band edges and the permittivity, and pydefect 0.10.1 for the correction", "known_error": "Seven anion vacancies' levels were 0.6 eV from measured ones on average; formation energies were 0.5 eV off for Schottky and Frenkel pairs, nearly all in halides, and a like calculation of neutral oxygen vacancies was 0.8 eV off."}, "notes": ["Charges from +2 to −2 were calculated, in a supercell of 112 atoms whose images lie 9.0 Å apart. There, at one mean-value k-point, away from Γ, VASP relaxed eleven defect structures with PBEsol, and then, with r²SCAN+rVV10, the best at each charge that the defect held. A relaxation stops, often at its first step in the second functional, once it is predicted to gain under 4 meV more in the first or 8 meV in the second, and that gain is counted. One that runs out of steps may have up to 50 meV left. The size correction (after Kumagai and Oba) uses a static permittivity of 2.7 to 5.0 by axis.", "Each charge's spin was chosen at a k-point that splits degenerate levels, and in PBEsol unless another came close there, so a higher one may be the true one. Only the nearest neighbours are listed, so longer bonds may be left out.", "The remaining notes are on the crystal's structure and ground state.", "In a crystal of molecules, the gap in r²SCAN+rVV10 was typically 35 to 45% narrower than by G₀W₀ in our tests."], "caution": "Some of these results are doubtful; see the notes after them.", "structure": {"cell": {"a": 5.83, "b": 7.149, "c": 14.552, "alpha": 102, "beta": 95.1, "gamma": 93.11}, "sites": [["C", "2i", -0.0008, 0.206, 0.4623], ["C", "2i", 0.0163, 0.0714, 0.2918], ["C", "2i", 0.0684, 0.6373, 0.3773], ["C", "2i", 0.0838, 0.0309, 0.7951], ["C", "2i", 0.1025, 0.519, 0.2084], ["C", "2i", 0.114, 0.903, 0.6309], ["C", "2i", 0.152, 0.7069, 0.4679], ["C", "2i", 0.1977, 0.5436, 0.3025], ["C", "2i", 0.2217, 0.4368, 0.1338], ["C", "2i", 0.3099, 0.1116, 0.8071], ["C", "2i", 0.3416, 0.9827, 0.642], ["C", "2i", 0.4161, 0.477, 0.3202], ["C", "2i", 0.4365, 0.0878, 0.7297], ["C", "2i", 0.4381, 0.3744, 0.1539], ["C", "2i", 0.465, 0.6089, 0.7535], ["H", "2i", 0.0666, 0.4318, 0.8063], ["H", "2i", 0.1118, 0.3432, 0.6426], ["H", "2i", 0.1476, 0.4189, 0.0614], ["H", "2i", 0.1921, 0.134, 0.3009], ["H", "2i", 0.3332, 0.7016, 0.491], ["H", "2i", 0.2988, 0.664, 0.7401], ["H", "2i", 0.3849, 0.1904, 0.8759], ["H", "2i", 0.3884, 0.8485, 0.2614], ["H", "2i", 0.445, 0.9654, 0.583], ["H", "2i", 0.4928, 0.4909, 0.3922], ["O", "2i", 0.2112, 0.222, 0.4779], ["Cl", "2i", 0.0729, 0.9393, 0.1074], ["Cl", "2i", 0.4094, 0.7295, 0.9381]], "relaxed_in": "r²SCAN+rVV10", "starting_structure": "a measured one from the Crystallography Open Database"}, "values": {"stable_charges": null, "transition_levels": null, "formation_energy_with_fermi_level_at_valence_band_top_eV": null, "formation_energy_with_fermi_level_in_mid_gap_eV": null}, "ground_state": {"method": "r²SCAN+rVV10", "program": "our DFT code", "energy_above_hull_meV_per_atom": 218, "magnetic_order": "none"}, "notes_on_the_results": {"notes": ["The band edges are HSE06's, by our DFT code, 3.0 eV apart. Aligned by the mean electrostatic potential, HSE06's valence-band top lies 0.33 eV below r²SCAN+rVV10's, and its conduction-band bottom 0.37 eV above r²SCAN+rVV10's, whose gap is 2.26 eV with the supercell's settings. Unless it is said below, a deep level stays put while those edges move, so its depth changes by that edge's shift.", "The defect's levels aren't settled, since at a charge of 0 the whole cell rearranged.", "The study goes on without counting those runs of the defect, so none of the numbers below is settled. The perfect crystal itself may gain by the distortion that one of the defect's states sets off. As the Fermi level rises through the gap, the defect's charge goes from +2 to +1, then 0. (+2/+1) lies 0.29 eV above the valence-band top and 2.66 eV below the conduction-band bottom. (+1/0) lies 1.45 eV above the valence-band top and 1.51 eV below the conduction-band bottom.", "At a charge of 0, with two unpaired electrons and 33% of the atoms' spin on one C, its nearest C (at first 1.23 Å away) moves about 0.3 Å outwards. At a charge of +1, with one unpaired electron and 35% of the atoms' spin on three C, one H atom nearby moves 2.9 Å, and then has 1 O at 0.97 Å. At a charge of +2, one H atom nearby moves 3.3 Å, and then has 1 O at 0.97 Å.", "Formation energy, not settled: 1.44 eV with the Fermi level in mid-gap (−0.30 eV at the valence-band top and 1.44 eV at the conduction-band bottom), with a chemical potential, counted from the element at 0 K, of −2.93 eV for O, in equilibrium with elemental C, solid CH₄ from the Materials Project, solid HCl from the Materials Project and solid (H₃O)Cl from the Materials Project. By these energies the crystal can't form from Cl₂, H₂ and O₂ at 1000 K and 1 bar (−1.20 eV for Cl, −0.71 eV for H and −1.10 eV for O), so, of the growths that its competing phases allow, the one that needs the least of those gases is taken, whether or not it is the best. Where the energy is below zero, the defect would form until it had moved the Fermi level. These energies put the crystal 218 meV per atom above its competing phases of other formulas, so it is taken as level with them, which narrows the chemical potentials' range or fixes them.", "At a charge of +1 the defect can capture an electron from the conduction-band bottom, which frees 1.51 eV. Its luminescence isn't settled, since its levels aren't, so these numbers are only for information. The atoms then rearrange, by 5.9 amu^½ Å in mass-weighted distance, and give 0.12 eV to phonons, so the emission peaks at 1.38 eV. Of that relaxation, 0.04 eV is the correction for the cell's size, mostly for the ions' polarisation beyond it. The motion and its forces are only those within the cell. An atom moves by 1.5 Å or more, so that distance is too long if a like site lies nearer. By the forces that set off that motion, the phonons' mean energy is 114 meV, and so the Huang–Rhys factor is 1.1. That makes the band 0.28 eV wide at half its height in the cold, and 0.28 eV at 300 K. The two states' parabolas cross 3.9 eV up, which is the classical barrier to capture without light. Any error in HSE06's gap passes into these energies.", "At a charge of 0 at least one starting structure didn't settle, or rearranged the whole cell, and is left out. That near the valence-band top, and at so high a charge, (+2/+1) may not lie in the gap at all, given the error of the correction for the cell's size.", "These further numbers aren't settled. Another state at a charge of 0 isn't counted, since the whole cell rearranged. If it is counted, then by r²SCAN+rVV10's own states, at +2, +1, 0, −1 and −2, (+1/0) lies 0.66 eV above the valence-band top. The formation energy in mid-gap is then 0.65 eV, under the conditions of growth that favour the defect most."]}, "run_times": {"this_property": ["Our DFT code, r²SCAN single point, 2 runs (56 atoms): 6 s (24 k-points) and 15 s (72 k-points) on 16 vCPUs (AMD EPYC).", "Our DFT code, r²SCAN single point with band energies, 3 runs (56 atoms): from 8 s (24 k-points, bands at 22 k-points) to 24 s (24 k-points, bands at 54 k-points) on 16 vCPUs, summing to 49 s.", "Our DFT code, HSE06 single point with band energies (56 atoms, 24 k-points, bands at 2 k-points): 7.2 min on 32 vCPUs (Intel Xeon).", "Our DFT code, r²SCAN DFPT Γ-point phonons, permittivity and Born charges with their ground state (56 atoms, 32 k-points, further k-points of its own for the field's response): 6.3 min on 16 vCPUs (Intel Xeon).", "pydefect, finite-size charge corrections, 14 runs: 2 to 4 s each on 4 vCPUs (Intel Xeon), summing to 41 s.", "Its runs, timed or not, include those on the perfect crystal, and any on an element, but not those behind its hull of competing phases."]}}